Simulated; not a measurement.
{"formula": "CuCdSnO4", "space_group": "Imma", "property": "band gap", "method": {"name": "HSE06, without phonons or spin–orbit coupling, but for the values that name the coupling", "program": "dft", "known_error": "In our tests on nine magnetic oxides of copper, HSE06's gap was always wider than the measured one, by 1.4 eV on average."}, "notes": ["Whether the gap is direct is judged in the zone of the magnetic cell, which is twice as large as the crystal's primitive cell and folds its bands.", "Excitations within a partly filled d shell can absorb light far below this gap.", "That is with the moments along c, and is only an estimate, since a magnet's band edges may be other states in the two methods.", "The remaining notes are on the crystal's structure and ground state.", "r²SCAN can choose the wrong magnetic order, or give one to a crystal that really has none."], "structure": {"cell": {"a": 5.926, "b": 6.254, "c": 9.653}, "sites": [["Cu", "4c", 0.25, 0.25, 0.25], ["Cd", "4e", 0, 0.25, 0.6589], ["Sn", "4a", 0, 0, 0], ["O", "8h", 0, 0.0423, 0.2157], ["O", "8i", 0.2272, 0.25, 0.9902]], "relaxed_in": "r²SCAN", "starting_structure": "a calculated one from the Alexandria database"}, "values": {"band_gap_eV": 2.52, "gap_type": "direct", "least_direct_gap_eV": 2.52, "band_gap_with_spin_orbit_eV": 2.52, "sizes_of_the_largest_moments_within_atomic_spheres_μB": {"Cu": 0.75, "O": 0.12}}, "ground_state": {"method": "r²SCAN", "program": "dft", "energy_above_hull_meV_per_atom": 36, "band_gap_eV": 0.99, "band_gap_with_spin_orbit_eV": 0.98, "magnetic_order": "antiferromagnetic"}, "notes_on_the_results": {"notes": ["Spin–orbit coupling doesn't change the gap in r²SCAN on this structure, and so is taken not to change HSE06's."]}, "run_times": {"this_property": ["HSE06 single point with band energies (28 atoms, 30 k-points, bands at 5 k-points, spin-polarised): 3.0 min on 16 vCPUs (Intel Xeon)."]}}